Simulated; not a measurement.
{"formula": "CsC8", "space_group": "P6/mmm", "property": "Bader charges", "method": {"name": "r²SCAN, with Bader's analysis of the density", "program": "our DFT code", "known_error": "In our tests on over 100 crystals, our DFT code's and VASP's mean charges of an element differed by 0.01 e in the median, and by about 0.3 e at most, in perchlorates, where our DFT code's match a calculation with all the electrons."}, "notes": ["A Bader charge is not an oxidation state: in a salt it's usually smaller, and in an alloy it also counts how the atoms share the space.", "Our own script averages the atoms' charges, and gives any maximum of the density on a bond between two like atoms of a non-metal or metalloid to those atoms.", "Electrons between the atoms, as in an electride, count as an atom's unless the density has a maximum there."], "structure": {"cell": {"a": 4.95, "c": 6.047}, "sites": [["Cs", "1a", 0, 0, 0], ["C", "2d", "1/3", "2/3", 0.5], ["C", "6m", 0.1665, 0.333, 0.5]], "relaxed_in": "r²SCAN", "starting_structure": "a calculated one from the Materials Project"}, "values": {"mean_charges_e": {"Cs": 0.73, "C": -0.09}, "mean_basin_volumes_Å3": {"Cs": 47.8, "C": 10.1}}, "ground_state": {"method": "r²SCAN", "program": "our DFT code", "energy_above_hull_meV_per_atom": 0, "magnetic_order": "none"}, "run_times": {"this_property": ["Our DFT code, r²SCAN single point with Bader charges (9 atoms, 800 k-points): 10 s on 4 vCPUs (AMD EPYC)."]}}